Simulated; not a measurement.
{"material": "amorphous SiO₂/largely crystalline HfO₂ with an oxide layer of 75% Mg and 25% Zr", "family": "dipole layers between amorphous silica and largely crystalline hafnia", "design": {"dopant": "Zr", "codopant": "Mg", "share": 75}, "added_cations_1e14_per_cm2": {"Mg": 5.44, "Zr": 1.81}, "method": "Learned potentials made this structure. NEP89 quenched the two films, and PET-MAD relaxed them, and then, with every mass set to 25 u, melted the middle of the stack at 5000 K, held it at 3200 K for 4.5 ps, cooled it to 1400 K in 9 ps and then to 100 K, and relaxed it. r²SCAN at 500 eV (PAW, Γ point, dipole correction) then relaxed it for up to 12 steps, towards 0.12 eV/Å. Atoms tagged 0 stayed where the potentials put them, and those tagged 2 moved as one body. The undoped stacks' and crystalline oxides' values were calculated beforehand in the DFT code, with the same PAW files. A threshold shift is the vacuum step of a blank, which is the same stack with a layer of HfO₂, less this stack's.", "check_against_measurements": "This method missed its check: for six elements, differences between mean shifts were 0.32 V off, where 0.25 was allowed and predicting no change gives 0.44. That supports a large change's direction, and not its size. The other quantities are unchecked. No measured shift was compared for Zr.", "limits": "There is no silicon channel, gate metal or fixed charge, and the layer was put at the interface by hand. The potentials have no explicit long-range electrostatics. PET-MAD's energies favour large dipoles more than r²SCAN's do, so it probably exaggerates differences between layers. The slab's free faces can set its gap. The melt's height is fixed by an assumed volume for each oxide, which the added thickness mostly repeats.", "note": "This is one small glass. Its step scatters from glass to glass by 0.6 to 1.2 V, depending on the layer, so only the mean of many is a prediction. A state's shares are as the DFT code divides it among the atoms, and another division would give other shares.", "zero_of_the_shifts": "The blank only adds HfO₂ to HfO₂, which should shift nothing, yet its vacuum step lies 0.26 ± 0.05 V from that of the stack with no layer, for an unknown cause. So the zero of these shifts is unsure by about that much, and those from the blank were mostly more negative than the measured ones. This layer's mean shift is negative from the blank and positive from the stack with no layer, so the calculation doesn't show which way it moves a threshold.", "threshold_shift_of_all_cells_V": {"mean": -0.155, "standard_error": 0.074, "cells": 128, "mean_from_the_stack_with_no_layer": 0.11}, "r2SCAN": {"vacuum_step_hafnia_less_silica_eV": -0.72, "slab_gap_eV": 3.691, "highest_filled_state_shares": {"O": 0.94, "Si": 0.05, "Hf": 0.0, "Mg": 0.01, "Zr": 0.0}, "lowest_empty_state_shares": {"O": 0.61, "Si": 0.26, "Hf": 0.02, "Mg": 0.11, "Zr": 0.0}, "threshold_shift_V": -1.11, "largest_force_left_eV_per_angstrom": 0.11, "dopants": {"Mg": {"effective_coordination_number": 4.29, "oxygen_bond_angstrom": 2.03, "share_of_its_oxygens_on_Si": 0.9, "share_of_its_oxygens_on_Hf": 0.3}, "Zr": {"effective_coordination_number": 5.61, "oxygen_bond_angstrom": 2.122, "share_of_its_oxygens_on_Si": 0.27, "share_of_its_oxygens_on_Hf": 0.73}}, "Si_O_Si_bridges": 37, "oxygens_on_one_Si": 21, "O_O_bonds": 0}, "structure_from_the_learned_potentials": {"cell_angstrom": [10.5, 10.5, 28.0], "elements": "O O Si O O Si O O O O Si Si O Si O O Si Si Si O Si O O O Si Si O O O O Si Si O O O O Si O O O O O Si O Si Si O Si O O O O Si O O O O O O O O Si O Si Si Si O O Si O O O O O Hf O O O O O O Hf Hf Hf Hf O Hf Hf O O O O O O O Hf O Hf O O O O O O Hf O Hf Hf O O Hf O Hf O O O O O Hf Hf Hf O O Hf O O O Hf O O O Hf Hf O O Hf O O O O Hf Hf O O O O Mg O Mg Mg Mg O O O O Zr O Mg Mg O O Zr", "tags": "100111001101111001110010100101000110100000010100001100010110011111110101211221212111122111112222212112211222112221221111111122221112212212112222111111111111111111", "positions_angstrom": [[9.987, 6.258, 13.216], [4.109, 6.675, 7.229], [1.584, 4.051, 7.752], [8.961, 9.567, 11.993], [7.26, 6.207, 10.884], [1.993, 3.341, 10.474], [2.352, 7.379, 5.476], [8.678, 5.124, 7.37], [4.392, 0.19, 10.325], [8.693, 3.587, 9.444], [1.629, 8.667, 6.197], [10.065, 5.154, 14.41], [6.568, 8.786, 15.504], [1.28, 9.265, 9.204], [5.873, 10.356, 12.579], [1.655, 8.47, 7.823], [7.398, 9.168, 8.286], [2.182, 8.264, 12.017], [9.077, 10.154, 10.49], [0.954, 8.887, 12.942], [3.836, 0.393, 6.054], [2.869, 3.189, 7.284], [2.501, 3.726, 11.959], [0.127, 3.354, 7.588], [3.459, 7.438, 15.494], [7.943, 5.652, 6.006], [7.91, 9.407, 5.186], [10.208, 9.589, 9.504], [6.96, 10.434, 7.365], [1.862, 8.466, 10.429], [5.672, 6.67, 7.649], [6.789, 10.482, 5.744], [5.194, 10.15, 5.504], [3.116, 2.325, 9.84], [1.144, 0.323, 17.799], [5.534, 3.272, 6.411], [6.442, 0.862, 13.824], [0.074, 8.82, 5.709], [6.182, 8.06, 8.345], [6.534, 6.389, 6.318], [7.602, 4.289, 5.133], [2.514, 9.981, 5.802], [3.943, 3.288, 6.055], [1.94, 0.224, 9.105], [9.007, 8.393, 5.911], [4.26, 0.08, 11.974], [3.984, 0.674, 7.66], [2.973, 6.073, 6.223], [8.116, 2.613, 7.036], [3.692, 1.853, 5.3], [0.478, 2.764, 10.573], [1.841, 4.462, 9.31], [9.042, 3.619, 7.884], [3.614, 4.779, 5.401], [7.008, 1.477, 5.1], [7.128, 7.29, 13.351], [8.846, 6.849, 5.358], [2.558, 6.751, 12.158], [8.768, 3.53, 11.986], [8.65, 8.45, 7.51], [5.913, 5.393, 8.617], [3.407, 0.873, 9.191], [8.917, 1.244, 10.532], [9.377, 2.801, 10.713], [6.311, 7.381, 14.736], [6.27, 5.202, 10.195], [10.358, 6.118, 15.696], [5.51, 4.118, 10.988], [7.038, 2.917, 5.87], [7.668, 9.519, 9.849], [1.665, 5.462, 6.974], [6.505, 6.077, 15.696], [0.498, 5.94, 22.894], [0.819, 1.123, 12.696], [3.094, 4.124, 18.74], [8.138, 7.681, 20.885], [5.418, 0.686, 21.08], [1.837, 2.728, 18.075], [8.182, 2.429, 22.839], [3.724, 9.436, 19.113], [0.492, 2.44, 22.899], [5.357, 9.671, 16.857], [3.069, 7.565, 18.496], [0.045, 6.16, 17.667], [5.532, 5.723, 17.353], [0.491, 9.442, 22.9], [6.89, 4.18, 22.466], [7.589, 7.876, 18.786], [8.981, 7.69, 17.416], [4.495, 3.9, 17.13], [6.757, 9.858, 18.354], [6.172, 2.462, 13.578], [8.138, 4.178, 20.881], [8.182, 9.426, 22.845], [5.417, 4.186, 21.076], [1.64, 7.691, 22.471], [0.167, 0.688, 21.083], [2.925, 0.843, 18.685], [2.888, 7.697, 20.884], [4.032, 2.426, 19.37], [9.136, 0.727, 17.165], [8.138, 0.677, 20.887], [5.417, 7.689, 21.078], [0.038, 1.787, 15.023], [4.395, 2.443, 15.657], [0.165, 7.69, 21.084], [4.302, 2.436, 21.366], [6.888, 7.681, 22.469], [7.075, 2.626, 18.297], [7.083, 5.728, 18.594], [1.638, 0.69, 22.474], [8.187, 5.925, 22.84], [9.553, 2.435, 21.368], [9.47, 2.354, 19.289], [5.741, 2.434, 22.894], [2.933, 9.442, 22.844], [8.63, 4.454, 14.455], [1.15, 7.994, 17.887], [8.36, 4.08, 18.781], [10.222, 9.41, 17.359], [1.832, 2.452, 13.76], [3.717, 3.732, 14.205], [4.227, 5.893, 19.214], [7.978, 0.921, 18.796], [2.889, 4.188, 20.88], [2.938, 5.941, 22.835], [2.936, 2.444, 22.842], [9.555, 5.934, 21.367], [4.324, 0.917, 17.282], [9.828, 4.076, 17.348], [1.77, 5.655, 18.537], [9.551, 9.437, 21.371], [6.887, 0.681, 22.471], [9.172, 9.481, 19.231], [5.745, 5.934, 22.89], [4.305, 5.937, 21.362], [9.45, 5.88, 19.309], [0.167, 4.185, 21.082], [2.589, 1.798, 15.494], [4.686, 7.369, 14.442], [1.643, 4.188, 22.469], [4.301, 9.438, 21.369], [5.74, 9.434, 22.897], [2.888, 0.695, 20.887], [5.621, 0.682, 15.232], [5.652, 7.746, 17.895], [8.2, 2.803, 13.682], [3.492, 9.235, 12.333], [2.494, 5.38, 13.429], [8.218, 5.659, 12.591], [7.162, 8.682, 12.002], [8.071, 0.783, 13.882], [10.28, 9.285, 15.337], [3.718, 1.4, 12.705], [2.158, 6.958, 14.77], [10.116, 10.457, 13.655], [0.914, 4.233, 14.171], [0.403, 7.628, 14.356], [4.578, 3.206, 12.436], [3.646, 6.418, 16.783], [3.521, 8.796, 16.431], [0.176, 2.135, 16.989]]}, "structure_after_r2SCAN": {"cell_angstrom": [10.5, 10.5, 28.0], "elements": "O O Si O O Si O O O O Si Si O Si O O Si Si Si O Si O O O Si Si O O O O Si Si O O O O Si O O O O O Si O Si Si O Si O O O O Si O O O O O O O O Si O Si Si Si O O Si O O O O O Hf O O O O O O Hf Hf Hf Hf O Hf Hf O O O O O O O Hf O Hf O O O O O O Hf O Hf Hf O O Hf O Hf O O O O O Hf Hf Hf O O Hf O O O Hf O O O Hf Hf O O Hf O O O O Hf Hf O O O O Mg O Mg Mg Mg O O O O Zr O Mg Mg O O Zr", "tags": "100111001101111001110010100101000110100000010100001100010110011111110101211221212111122111112222212112211222112221221111111122221112212212112222111111111111111111", "positions_angstrom": [[10.288, 5.779, 13.171], [4.109, 6.675, 7.229], [1.584, 4.051, 7.752], [9.178, 9.237, 11.879], [7.401, 6.203, 10.751], [2.077, 3.185, 10.425], [2.352, 7.379, 5.476], [8.678, 5.124, 7.37], [4.711, 0.148, 10.246], [8.745, 3.484, 9.447], [1.629, 8.667, 6.197], [10.366, 4.679, 14.381], [6.932, 8.346, 15.39], [1.342, 9.111, 9.27], [6.088, 9.961, 12.452], [1.655, 8.47, 7.823], [7.398, 9.168, 8.286], [2.372, 7.878, 11.86], [9.174, 10.034, 10.483], [1.245, 8.476, 12.899], [3.836, 0.393, 6.054], [2.869, 3.189, 7.284], [2.672, 3.424, 11.904], [0.127, 3.354, 7.588], [3.886, 6.949, 15.346], [7.943, 5.652, 6.006], [7.91, 9.407, 5.186], [10.306, 9.627, 9.427], [6.96, 10.434, 7.365], [1.727, 8.033, 10.36], [5.672, 6.67, 7.649], [6.789, 10.482, 5.744], [5.194, 10.15, 5.504], [3.212, 2.222, 9.753], [1.673, -0.209, 17.639], [5.534, 3.272, 6.411], [6.712, 0.434, 13.684], [0.074, 8.82, 5.709], [6.182, 8.06, 8.345], [6.534, 6.389, 6.318], [7.602, 4.289, 5.133], [2.514, 9.981, 5.802], [3.943, 3.288, 6.055], [2.198, -0.048, 9.407], [9.007, 8.393, 5.911], [4.512, -0.249, 11.845], [3.984, 0.674, 7.66], [2.973, 6.073, 6.223], [8.116, 2.613, 7.036], [3.692, 1.853, 5.3], [0.555, 2.607, 10.542], [1.87, 4.371, 9.329], [9.042, 3.619, 7.884], [3.614, 4.779, 5.401], [7.008, 1.477, 5.1], [7.526, 6.915, 13.229], [8.846, 6.849, 5.358], [2.83, 6.383, 12.018], [8.867, 3.396, 11.965], [8.65, 8.45, 7.51], [5.913, 5.393, 8.617], [3.568, 0.746, 9.231], [8.947, 1.116, 10.615], [9.455, 2.66, 10.683], [6.68, 6.967, 14.59], [6.362, 5.174, 10.162], [10.78, 5.661, 15.608], [5.738, 4.039, 11.006], [7.038, 2.917, 5.87], [7.749, 9.436, 9.839], [1.665, 5.462, 6.974], [6.886, 5.634, 15.497], [1.037, 5.399, 22.756], [1.055, 0.694, 12.489], [3.628, 3.58, 18.627], [8.678, 7.14, 20.747], [5.957, 0.145, 20.942], [2.338, 2.183, 18.075], [8.722, 1.888, 22.702], [4.274, 8.92, 18.947], [1.032, 1.899, 22.761], [5.776, 9.2, 16.78], [3.596, 7.029, 18.345], [0.583, 5.639, 17.56], [6.033, 5.211, 17.195], [1.03, 8.902, 22.762], [7.43, 3.64, 22.329], [8.084, 7.36, 18.645], [9.48, 7.175, 17.31], [4.966, 3.384, 16.958], [7.278, 9.349, 18.194], [6.4, 2.038, 13.449], [8.678, 3.638, 20.744], [8.722, 8.885, 22.707], [5.957, 3.645, 20.939], [2.18, 7.15, 22.333], [0.707, 0.147, 20.945], [3.4, 0.33, 18.594], [3.428, 7.156, 20.746], [4.592, 1.891, 19.236], [9.704, 0.236, 17.045], [8.678, 0.137, 20.749], [5.957, 7.148, 20.941], [0.388, 1.242, 14.828], [4.68, 1.974, 15.513], [0.705, 7.15, 20.946], [4.842, 1.895, 21.228], [7.428, 7.14, 22.332], [7.63, 2.1, 18.141], [7.635, 5.197, 18.376], [2.178, 0.15, 22.336], [8.727, 5.384, 22.702], [10.093, 1.894, 21.23], [9.996, 1.828, 19.176], [6.281, 1.893, 22.756], [3.473, 8.901, 22.706], [8.969, 3.946, 14.557], [1.67, 7.472, 17.742], [8.917, 3.539, 18.624], [10.726, 8.891, 17.238], [2.072, 1.993, 13.624], [3.981, 3.291, 14.106], [4.774, 5.348, 19.061], [8.526, 0.401, 18.649], [3.428, 3.648, 20.743], [3.478, 5.4, 22.697], [3.475, 1.903, 22.705], [10.095, 5.394, 21.23], [4.691, 0.435, 17.116], [10.427, 3.532, 17.229], [2.323, 5.136, 18.401], [10.091, 8.897, 21.233], [7.426, 0.14, 22.333], [9.696, 8.962, 19.099], [6.284, 5.393, 22.753], [4.845, 5.396, 21.224], [9.996, 5.329, 19.181], [0.707, 3.644, 20.945], [2.77, 1.488, 15.496], [5.068, 6.934, 14.237], [2.182, 3.647, 22.331], [4.84, 8.897, 21.232], [6.28, 8.893, 22.76], [3.428, 0.154, 20.75], [5.906, 0.215, 15.084], [6.125, 7.221, 17.774], [8.401, 2.439, 13.615], [3.694, 8.89, 11.949], [2.73, 4.977, 13.298], [8.522, 5.338, 12.493], [7.458, 8.147, 11.727], [8.338, 0.414, 13.761], [10.633, 8.82, 15.232], [3.926, 1.014, 12.662], [2.543, 6.516, 14.662], [10.403, 10.039, 13.566], [1.189, 3.758, 14.08], [0.754, 7.172, 14.286], [4.832, 2.869, 12.342], [4.143, 5.906, 16.601], [3.982, 8.286, 16.305], [0.792, 1.6, 16.803]]}, "run_times": ["melt and quench of 2 cells with the learned potential PET-MAD, 64 runs (162 atoms): 2,016 to 4,498 s each on 4 vCPUs (AMD EPYC, Intel Xeon).", "r²SCAN relaxation, 128 runs (162 atoms): 100 to 1,011 s each on 16 vCPUs (AMD EPYC, Intel Xeon).", "HSE06 single point, 4 runs (162 atoms): 415 to 846 s each on 16 vCPUs (AMD EPYC, Intel Xeon)."]}